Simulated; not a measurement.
{"formula": "La2Cu3Zn5", "space_group": "P-4m2", "property": "electric field gradients and quadrupole couplings", "method": {"name": "r²SCAN", "program": "our DFT code", "known_error": "In our tests on 74 crystals, 83 quadrupole couplings of various elements lay typically 10% from the measured ones, and within 25% four times in five, though small ones can be far off."}, "notes": ["The gradients are for atoms at rest. Vzz is the tensor's principal value of largest size. A coupling is the size of eQVzz/h, for the isotope's tabulated quadrupole moment Q (Stone, IAEA, INDC(NDS)-0833, 2021). A site's number counts its element's sites in the structure's order.", "At La, Zn1, Zn2, Zn3 and Zn4, a coarser mesh of k-points may change the gradient by up to a quarter, or by 0.04 × 10²¹ V/m² where it is small."], "values": {"sites": {"La": {"Vzz_1e21_V_per_m2": 3.49, "asymmetry": 0.49, "isotope": "139La", "quadrupole_coupling_size_MHz": 17.4, "highest_NQR_line_MHz": 3.63}, "Cu1": {"Vzz_1e21_V_per_m2": 4.51, "asymmetry": 0.0, "Vzz_axis": "along c", "isotope": "63Cu", "quadrupole_coupling_size_MHz": 24.0, "highest_NQR_line_MHz": 12.0}, "Cu2": {"Vzz_1e21_V_per_m2": -1.54, "asymmetry": 0.09, "Vzz_axis": "along c (towards a neighbouring Zn)", "isotope": "63Cu", "quadrupole_coupling_size_MHz": 8.19, "highest_NQR_line_MHz": 4.1}, "Zn1": {"Vzz_1e21_V_per_m2": 3.08, "asymmetry": 0.0, "isotope": "67Zn", "quadrupole_coupling_size_MHz": 9.09, "highest_NQR_line_MHz": 2.73}, "Zn2": {"Vzz_1e21_V_per_m2": -1.48, "asymmetry": 0.0, "isotope": "67Zn", "quadrupole_coupling_size_MHz": 4.36, "highest_NQR_line_MHz": 1.31}, "Zn3": {"Vzz_1e21_V_per_m2": -2.12, "asymmetry": 0.0, "isotope": "67Zn", "quadrupole_coupling_size_MHz": 6.25, "highest_NQR_line_MHz": 1.88}, "Zn4": {"Vzz_1e21_V_per_m2": 0.05, "asymmetry": 0.7, "isotope": "67Zn", "quadrupole_coupling_size_MHz": 0.151, "highest_NQR_line_MHz": 0.042}}}, "structure": {"cell": {"a": 4.322, "c": 9.886}, "sites": [["La", "2g", 0, 0.5, 0.2411], ["Cu", "1a", 0, 0, 0], ["Cu", "2g", 0, 0.5, 0.8839], ["Zn", "1b", 0.5, 0.5, 0], ["Zn", "1c", 0.5, 0.5, 0.5], ["Zn", "1d", 0, 0, 0.5], ["Zn", "2g", 0, 0.5, 0.6364]], "relaxed_in": "r²SCAN", "starting_structure": "a calculated one from the Alexandria database"}, "ground_state": {"method": "r²SCAN", "program": "our DFT code", "energy_above_hull_meV_per_atom": 60, "magnetic_order": "none"}, "repeats": [{"of": "a calculation of field gradients", "report": ["Electric field gradients at Cu, by VASP in r²SCAN, for the crystal at rest. Vzz is the tensor's principal value of largest size, in 10²¹ V/m², and η its asymmetry. C_Q is the size of eQVzz/h, for ⁶³Cu, which has spin 3/2 and Q = −220 mb. Every atom is held where it was in our DFT code's calculation of the field gradients.", "Cu1: Vzz = +4.46 along c and η = 0, so ⁶³Cu has C_Q = 23.7 MHz and its NQR line at 11.8 MHz.", "Cu2: Vzz = −1.52 along c (towards a neighbouring Zn) and η = 0.01, so ⁶³Cu has C_Q = 8.08 MHz and its NQR line at 4.04 MHz.", "Of these sites Cu1 counts, since its gradient is the largest.", "Vzz at other sites: La +3.42, Zn1 +2.74, Zn2 −1.42, Zn3 −2.00, Zn4 +0.06.", "In our tests in r²SCAN, gradients of over 10²¹ V/m² differed between the two codes by 2.5% in the median, and by 14% or more at one site in ten.", "The number of sites follows from the structure, which the repeat holds, so it isn't checked."]}], "notes_on_the_results": {"notes": ["By Löwdin's projections, Cu1's d orbitals hold 9.77 electrons, and dxy + dx²−y² − (dxz + dyz)/2 − dz² is +0.01, with z along the axis of Vzz; Cu2's d orbitals hold 9.78 electrons, and dxy + dx²−y² − (dxz + dyz)/2 − dz² is −0.01, with z along the axis of Vzz. These counts move charge from anions to cations, so they compare only between sites with like neighbours, and to about 0.03 electron. A positive imbalance makes Vzz more positive, but uneven p orbitals, which aren't counted, often outweigh it."]}, "run_times": {"this_property": ["Our DFT code, r²SCAN single point with electric field gradients (10 atoms, 2,250 k-points): 25 s on 16 vCPUs (AMD EPYC).", "Our DFT code, r²SCAN single point with electric field gradients (10 atoms, 1,024 k-points): 2.7 min on 4 vCPUs (Intel Xeon).", "Our DFT code, r²SCAN single point (10 atoms, 486 k-points): 1.8 min on 4 vCPUs (Intel Xeon).", "Together these used 25 vCPU-minutes."]}}